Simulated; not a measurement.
{"formula": "La2Au3Ga4Al", "space_group": "P-4m2", "property": "plasma frequency and Fermi velocity", "method": {"name": "r²SCAN", "program": "The DFT code and BoltzTraP2 26.3.1", "known_error": "In our tests on 28 metals, its plasma frequencies missed the measured ones by 13% in the median and were mostly too high, most of all in the magnets Fe and FeSn, at 1.7 and 2.6 times the measured."}, "notes": ["BoltzTraP2 interpolated the bands from 252 irreducible k-points. The sums over the Fermi surface are at 300 K, without spin–orbit coupling. The plasma frequency is Drude's, unscreened. All electrons are taken to have one mean free path λ, which isn't calculated. Correlations that make electrons heavier are left out."], "structure": {"cell": {"a": 4.349, "c": 10.907}, "sites": [["La", "2g", 0, 0.5, 0.2512], ["Au", "1a", 0, 0, 0], ["Au", "2g", 0, 0.5, 0.6309], ["Ga", "1c", 0.5, 0.5, 0.5], ["Ga", "1d", 0, 0, 0.5], ["Ga", "2g", 0, 0.5, 0.8631], ["Al", "1b", 0.5, 0.5, 0]], "relaxed_in": "r²SCAN", "starting_structure": "a calculated one from the Alexandria database"}, "values": {"plasma_frequency_eV": 4.68, "rms_fermi_velocity_1e5_m_per_s": 6.99, "resistivity_times_mean_free_path_1e-16_ohm_m2": 16.7, "lowest_plasma_frequency_eV": 3.42, "highest_plasma_frequency_eV": 5.19, "resistivity_times_mean_free_path_along_best_axis_1e-16_ohm_m2": 13.6, "resistivity_times_mean_free_path_along_worst_axis_1e-16_ohm_m2": 30.3}, "ground_state": {"method": "r²SCAN", "program": "dft", "energy_above_hull_meV_per_atom": 20, "magnetic_order": "none"}, "notes_on_the_results": {"notes": ["The plasma frequency is 5.19 eV in the ab plane and 3.42 along c, with a root mean square of 4.68. On their own k-mesh, these sums have 0.35 states per eV and atom at the Fermi level.", "The resistivity times λ is 13.6 × 10⁻¹⁶ Ω m² in the ab plane and 30.3 along c, with a harmonic mean of 16.7."]}, "run_times": {"this_property": ["r²SCAN single point with band energies (10 atoms, 256 k-points, bands at 50 k-points): 32 s on 4 vCPUs (AMD EPYC).", "r²SCAN single point with band energies, 4 runs (10 atoms, 256 k-points): from 13 s (bands at 105 k-points) to 36 s (bands at 320 k-points) on 16 vCPUs (AMD EPYC), summing to 1.7 min.", "BoltzTraP2, band interpolation and Boltzmann transport, 3 runs (10 atoms, 5 bands): from 6 s (50 irreducible k-points) to 7 s (252 irreducible k-points) on 4 vCPUs (AMD EPYC), summing to 20 s.", "Together these used 31 vCPU-minutes."]}}